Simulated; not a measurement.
{"formula": "Ga3PSe3", "space_group": "Pmn2_1", "property": "a calculation that gave no result", "of": {"calculation": "a switching path"}, "method": {"name": "a switching path, for the crystal as relaxed in r²SCAN", "program": "The DFT code for the ground state"}, "notes": ["The remaining notes are on the crystal's structure and ground state.", "The gap in r²SCAN is typically 20 to 30% too narrow, by our tests."], "structure": {"cell": {"a": 3.86, "b": 15.504, "c": 5.553}, "sites": [["Ga", "2a", 0, 0.0587, 0], ["Ga", "2a", 0, 0.5683, 0.0077], ["Ga", "2a", 0, 0.8108, 0.0114], ["P", "2a", 0, 0.9368, 0.2537], ["Se", "2a", 0, 0.1916, 0.2349], ["Se", "2a", 0, 0.4329, 0.2329], ["Se", "2a", 0, 0.6889, 0.2604]], "relaxed_in": "r²SCAN", "starting_structure": "a calculated one, made by putting other elements into a structure from the Materials Project or the Crystallography Open Database and relaxing it with the learned potential PET-OMat"}, "ground_state": {"method": "r²SCAN", "program": "dft", "energy_above_hull_meV_per_atom": 6, "magnetic_order": "none"}, "notes_on_the_results": {"notes": ["The polarisation would be the change from a reference, a non-polar structure halfway to the reversed crystal, and each one that DFT was given couldn't be relaxed, or changed too far as it relaxed. The search found only far references, which take a large shear, or a shift of over 1.2 Å for some atom or 0.56 Å as a root mean square. A real crystal may well not switch by so long a route. Of two far references that were found, DFT was given only the one that a learned potential, PET-OMat, chose after relaxing each itself. No value here is the potential's."]}, "run_times": {"this_calculation": ["The learned potential PET-OMat, screening of polarisation-switching paths (14 atoms, 2 paths): 15 s on 4 vCPUs (AMD EPYC).", "r²SCAN relaxation (14 atoms, 24 k-points, 20 steps): 74 s on 4 vCPUs (Intel Xeon).", "r²SCAN relaxation, 2 runs (14 atoms): 27 s (264 k-points, 5 steps) and 33 s (128 k-points, 10 steps) on 16 vCPUs (AMD EPYC).", "Together these used 22 vCPU-minutes."]}}